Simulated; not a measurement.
{"formula": "C3H9N9O2", "space_group": "P2_1", "property": "electric field gradients and quadrupole couplings", "method": {"name": "r²SCAN+rVV10", "program": "dft", "known_error": "In our tests on 74 crystals, 83 quadrupole couplings of various elements lay typically 10% from the measured ones, and within 25% four times in five, though small ones can be far off."}, "notes": ["The gradients are for atoms at rest. Vzz is the tensor's principal value of largest size. A coupling is the size of eQVzz/h, for the isotope's tabulated quadrupole moment Q (Stone, IAEA, INDC(NDS)-0833, 2021). A site's number counts its element's sites in the structure's order.", "Our tests had no ²H, and no ¹⁴N in a molecule. Where water or a CH₃, NH₃ or NH₄ group turns, a measured coupling is an average, and can be far smaller.", "The remaining notes are on the crystal's structure and ground state.", "In a crystal of molecules, the gap in r²SCAN+rVV10 was typically 35 to 45% narrower than by G₀W₀ in our tests."], "caution": "Some of these results are doubtful; see the notes after them.", "values": {"sites": {"C1": {"Vzz_1e21_V_per_m2": 0.79, "asymmetry": 0.71}, "C2": {"Vzz_1e21_V_per_m2": 2.87, "asymmetry": 0.12}, "C3": {"Vzz_1e21_V_per_m2": 4.32, "asymmetry": 0.14}, "H1": {"Vzz_1e21_V_per_m2": 2.98, "asymmetry": 0.22, "isotope": "2H", "quadrupole_coupling_size_MHz": 0.206, "highest_NQR_line_MHz": 0.166}, "H2": {"Vzz_1e21_V_per_m2": 3.16, "asymmetry": 0.2, "isotope": "2H", "quadrupole_coupling_size_MHz": 0.218, "highest_NQR_line_MHz": 0.175}, "H3": {"Vzz_1e21_V_per_m2": 2.74, "asymmetry": 0.1, "isotope": "2H", "quadrupole_coupling_size_MHz": 0.189, "highest_NQR_line_MHz": 0.147}, "H4": {"Vzz_1e21_V_per_m2": 3.15, "asymmetry": 0.21, "isotope": "2H", "quadrupole_coupling_size_MHz": 0.217, "highest_NQR_line_MHz": 0.175}, "H5": {"Vzz_1e21_V_per_m2": 3.08, "asymmetry": 0.22, "isotope": "2H", "quadrupole_coupling_size_MHz": 0.213, "highest_NQR_line_MHz": 0.172}, "H6": {"Vzz_1e21_V_per_m2": 2.85, "asymmetry": 0.23, "isotope": "2H", "quadrupole_coupling_size_MHz": 0.197, "highest_NQR_line_MHz": 0.159}, "H7": {"Vzz_1e21_V_per_m2": 2.58, "asymmetry": 0.08, "isotope": "2H", "quadrupole_coupling_size_MHz": 0.178, "highest_NQR_line_MHz": 0.137}, "H8": {"Vzz_1e21_V_per_m2": 3.64, "asymmetry": 0.17, "isotope": "2H", "quadrupole_coupling_size_MHz": 0.252, "highest_NQR_line_MHz": 0.199}, "H9": {"Vzz_1e21_V_per_m2": 2.69, "asymmetry": 0.08, "isotope": "2H", "quadrupole_coupling_size_MHz": 0.186, "highest_NQR_line_MHz": 0.143}, "O1": {"Vzz_1e21_V_per_m2": 22.9, "asymmetry": 0.58, "isotope": "17O", "quadrupole_coupling_size_MHz": 14.2, "highest_NQR_line_MHz": 4.02}, "O2": {"Vzz_1e21_V_per_m2": 21.6, "asymmetry": 0.84, "isotope": "17O", "quadrupole_coupling_size_MHz": 13.4, "highest_NQR_line_MHz": 3.64}, "N1": {"Vzz_1e21_V_per_m2": 1.63, "asymmetry": 0.94, "Vzz_axis": "at 25° to its shortest bond (to O)", "isotope": "14N", "quadrupole_coupling_size_MHz": 0.808, "highest_NQR_line_MHz": 0.796}, "N2": {"Vzz_1e21_V_per_m2": -8.8, "asymmetry": 0.59, "Vzz_axis": "at 48° to its shortest bond (to N)", "isotope": "14N", "quadrupole_coupling_size_MHz": 4.35, "highest_NQR_line_MHz": 3.9}, "N3": {"Vzz_1e21_V_per_m2": -7.82, "asymmetry": 0.56, "Vzz_axis": "at 64° to its shortest bond (to N)", "isotope": "14N", "quadrupole_coupling_size_MHz": 3.87, "highest_NQR_line_MHz": 3.44}, "N4": {"Vzz_1e21_V_per_m2": 9.45, "asymmetry": 0.32, "Vzz_axis": "at 21° to its shortest bond (to N)", "isotope": "14N", "quadrupole_coupling_size_MHz": 4.67, "highest_NQR_line_MHz": 3.87}, "N5": {"Vzz_1e21_V_per_m2": -8.46, "asymmetry": 0.78, "Vzz_axis": "at 67° to its shortest bond (to N)", "isotope": "14N", "quadrupole_coupling_size_MHz": 4.18, "highest_NQR_line_MHz": 3.95}, "N6": {"Vzz_1e21_V_per_m2": -5.54, "asymmetry": 0.78, "Vzz_axis": "at 90° to its shortest bond (to N)", "isotope": "14N", "quadrupole_coupling_size_MHz": 2.74, "highest_NQR_line_MHz": 2.59}, "N7": {"Vzz_1e21_V_per_m2": -7.81, "asymmetry": 0.41, "Vzz_axis": "at 82° to the line to its nearest atom, an H", "isotope": "14N", "quadrupole_coupling_size_MHz": 3.86, "highest_NQR_line_MHz": 3.29}, "N8": {"Vzz_1e21_V_per_m2": -7.25, "asymmetry": 0.47, "Vzz_axis": "at 89° to the line to its nearest atom, an H", "isotope": "14N", "quadrupole_coupling_size_MHz": 3.58, "highest_NQR_line_MHz": 3.11}, "N9": {"Vzz_1e21_V_per_m2": -8.41, "asymmetry": 0.32, "Vzz_axis": "at 87° to the line to its nearest atom, an H", "isotope": "14N", "quadrupole_coupling_size_MHz": 4.16, "highest_NQR_line_MHz": 3.45}}}, "structure": {"cell": {"a": 3.529, "b": 8.186, "c": 13.68, "beta": 93.52}, "sites": [["C", "2a", 0.0108, 0, 0.3151], ["C", "2a", 0.4025, 0.6605, 0.1181], ["C", "2a", 0.3814, 0.9501, 0.5549], ["H", "2a", 0.1103, 0.4544, 0.08], ["H", "2a", 0.1343, 0.6047, 0.9876], ["H", "2a", 0.1619, 0.9647, 0.6069], ["H", "2a", 0.3918, 0.5, 0.2295], ["H", "2a", 0.3643, 0.3904, 0.864], ["H", "2a", 0.3687, 0.188, 0.7427], ["H", "2a", 0.466, 0.3365, 0.4294], ["H", "2a", 0.4584, 0.8408, 0.0182], ["H", "2a", 0.5694, 0.0555, 0.5581], ["O", "2a", 0.0937, 0.7568, 0.8837], ["O", "2a", 0.1769, 0.3017, 0.2618], ["N", "2a", -0.0017, 0.7083, 0.7971], ["N", "2a", 0.0408, 0.8081, 0.4218], ["N", "2a", 0.0875, 0.3425, 0.6676], ["N", "2a", 0.0941, 0.5594, 0.7762], ["N", "2a", 0.1988, 0.0659, 0.3936], ["N", "2a", 0.2071, 0.9416, 0.4562], ["N", "2a", 0.2292, 0.558, 0.0537], ["N", "2a", 0.4863, 0.6115, 0.209], ["N", "2a", 0.4953, 0.8102, 0.0895]], "relaxed_in": "r²SCAN+rVV10", "starting_structure": "a measured one from the Crystallography Open Database"}, "ground_state": {"method": "r²SCAN+rVV10", "program": "dft", "energy_above_hull_meV_per_atom": 296, "magnetic_order": "none"}, "notes_on_the_results": {"notes": ["By Löwdin's projections, N2's p orbital along the axis of Vzz holds 1.47 electrons, and the two across it 1.06 each on average; N4's p orbital along the axis of Vzz holds 0.98 electrons, and the two across it 1.45 each on average; N5's p orbital along the axis of Vzz holds 1.52 electrons, and the two across it 1.12 each on average. These counts move charge from anions to cations, so they compare only between sites with like neighbours, and to about 0.03 electron. In our tests such counts followed large changes of a gradient, but not always those of about 10%.", "Where the asymmetry is near 1, Vzz's sign and axis say little."]}, "run_times": {"this_property": ["r²SCAN+rVV10 single point with electric field gradients (46 atoms, 96 k-points): 19 s on 16 vCPUs (AMD EPYC).", "r²SCAN+rVV10 single point (46 atoms, 96 k-points): 21 s on 16 vCPUs (AMD EPYC).", "Together these used 11 vCPU-minutes."]}}